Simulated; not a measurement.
{"formula": "Ba6Te5", "space_group": "C2/m", "property": "pair of antisites", "of": {"defect": "Ba and Te on each other's sites", "ends_as": "another defect, in which an exchanged atom lies far from the site that it was given", "charge": 0}, "method": {"name": "r²SCAN+rVV10 supercell, relaxed in a fixed cell", "program": "dft", "known_error": "It wasn't checked against measurement; in our tests larger cells changed it by up to 0.52 eV, and may change it by more where the two atoms aren't neighbours or leave their sites."}, "notes": ["Two nearby atoms of unlike elements, from among Ba and Te, were exchanged in a ferromagnetic supercell of 55 atoms that repeats every 13.9 Å, and all atoms were relaxed in the fixed cell.", "An element's sites are numbered in the order in which the structure lists them.", "The values leave out spin–orbit coupling."], "caution": "The crystal's structure or ground state is in some doubt; see the notes after the results.", "structure": {"cell": {"a": 8.535, "b": 14.782, "c": 8.534, "beta": 109.45}, "sites": [["Ba", "4i", 0.2459, 0, 0.7529], ["Ba", "8j", 0.2462, 0.1692, 0.247], ["Te", "2a", 0, 0, 0], ["Te", "4g", 0, 0.3342, 0], ["Te", "4h", 0, 0.1669, 0.5]], "relaxed_in": "r²SCAN+rVV10", "starting_structure": "a calculated one from the Alexandria database"}, "values": {"energy_to_exchange_two_nearby_atoms_eV": 3.57}, "ground_state": {"method": "r²SCAN+rVV10", "program": "dft", "energy_above_hull_meV_per_atom": 42, "magnetic_order": "ferromagnetic", "kind_of_order_is_decided_in_this_method": false}, "notes_on_the_results": {"notes": ["The cheapest pair that stays exchanged is Ba2–Te1 (6.01 Å), whose exchange takes 3.57 eV.", "The exchanged Te ends 3.6 Å from the site that it was given, so the energy is that of what the swap turns into, and not of a plain pair of antisites. The distances that shorten by 0.4 Å or more, to under 3.6 Å, are 1 Ba–Te from 7.07 to 3.39 Å, 4 Ba–Te from 5.00 to 3.42 Å and 1 Ba–Te from 4.93 to 3.58 Å. In all, 2 Ba and 1 Te move by 1.6 to 3.6 Å.", "It changes the crystal's net moment by −3.13 μB.", "The final run's finer k-points lowered the swap's energy by 0.08 eV, which is included. One Ba lies 7.8 Å away, about as far as the supercell reaches, yet its bond to one Te, which is 4.9 Å from the defect, goes from 3.49 to 3.60 Å. So the distortion may be that of the defect and its copies together, and a lone one's may differ. A learned potential (PET-OMat) gave DFT its first guesses, and found no other low minimum by pushing the atoms around this pair, leaving aside any in which it goes back. Also relaxed: Ba2–Te2 (6.01 Å), 0.12 eV higher; Ba2–Te2 (6.06 Å), 0.18 eV higher; Ba1–Te1 (6.07 Å), 0.20 eV higher; Ba2–Te3 (6.01 Å), 0.22 eV higher; Ba1–Te2 (6.02 Å), 0.41 eV higher; Ba2–Te3 (6.07 Å), 0.50 eV higher; Ba1–Te3 (6.06 Å), 0.61 eV higher; Ba1–Te1 (6.06 Å), 0.63 eV higher. Part of that comparison is only on the relaxation's coarser k-points. Ba1–Te1 (3.43 Å), Ba2–Te3 (3.48 Å), Ba1–Te3 (3.48 Å), Ba2–Te1 (3.49 Å), Ba2–Te2 (3.49 Å), Ba1–Te2 (3.48 Å) and Ba2–Te2 (3.44 Å) don't count, since on relaxing one of the two atoms goes back to its own site.", "The remaining notes are on the crystal's structure and ground state.", "The magnetic order is undecided, since no order with opposed spins was tried. DFT often gives a metal weak moments that the real one lacks, so this one's may not be real."]}, "run_times": {"this_property": ["The learned potential PET-OMat, relaxations of a supercell with an antisite pair, 2 runs (55 atoms): 37 s (7 defect positions) and 85 s (9 defect positions) on 16 vCPUs (AMD EPYC).", "r²SCAN+rVV10 relaxation in a fixed cell, 17 runs (55 atoms, 9 k-points, spin-polarised): from 11 min (4 steps) to 41 min (25 steps) on 16 vCPUs, summing to 7.7 h.", "r²SCAN+rVV10 single point, 7 runs (spin-polarised): from 14 s (11 atoms, 45 k-points) to 45 min (55 atoms, 72 k-points) on 16 vCPUs, summing to 1.9 h.", "r²SCAN+rVV10 single point (55 atoms, 72 k-points, spin-polarised): 29 min on 32 vCPUs (Intel Xeon).", "Together these used 168 vCPU-hours.", "Its runs, timed or not, include those on the perfect crystal."]}}